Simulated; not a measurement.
{"formula": "Ti2Ir5AlB2", "space_group": "P4/mbm", "property": "plasma frequency and Fermi velocity", "method": {"name": "r²SCAN", "program": "The DFT code and BoltzTraP2 26.3.1", "known_error": "In our tests on 28 metals, its plasma frequencies missed the measured ones by 13% in the median and were mostly too high, most of all in the magnets Fe and FeSn, at 1.7 and 2.6 times the measured."}, "notes": ["BoltzTraP2 interpolated the bands from 352 irreducible k-points. The sums over the Fermi surface are at 300 K, without spin–orbit coupling. The plasma frequency is Drude's, unscreened. All electrons are taken to have one mean free path λ, which isn't calculated. Correlations that make electrons heavier are left out.", "These are the figures of the magnetic order that is given, and can change much with that order."], "caution": "Some of these results are doubtful; see the notes after them.", "structure": {"cell": {"a": 9.176, "c": 3.039}, "sites": [["Ti", "4g", 0.1758, 0.6758, 0], ["Ir", "2c", 0, 0.5, 0.5], ["Ir", "8j", 0.0714, 0.2143, 0.5], ["Al", "2a", 0, 0, 0], ["B", "4g", 0.3759, 0.8759, 0]], "relaxed_in": "r²SCAN", "starting_structure": "a calculated one from the Alexandria database"}, "values": {"plasma_frequency_eV": 3.15, "rms_fermi_velocity_1e5_m_per_s": 3.5, "resistivity_times_mean_free_path_1e-16_ohm_m2": 18.2, "lowest_plasma_frequency_eV": 0.92, "highest_plasma_frequency_eV": 5.29, "resistivity_times_mean_free_path_along_best_axis_1e-16_ohm_m2": 6.54, "resistivity_times_mean_free_path_along_worst_axis_1e-16_ohm_m2": 170}, "ground_state": {"method": "r²SCAN", "program": "dft", "energy_above_hull_meV_per_atom": 71, "magnetic_order": "antiferromagnetic", "kind_of_order_is_decided_in_this_method": false}, "notes_on_the_results": {"notes": ["The plasma frequency is 0.92 eV in the ab plane and 5.29 along c, with a root mean square of 3.15. On their own k-mesh, these sums have 0.40 states per eV and atom at the Fermi level.", "The resistivity times λ is 170 × 10⁻¹⁶ Ω m² in the ab plane and 6.54 along c, with a harmonic mean of 18.2.", "Its free electrons move almost only along one direction. Such a metal often opens a gap by a Peierls distortion, which needs a larger cell or less symmetry than the relaxation allows.", "The remaining notes are on the crystal's structure and ground state.", "The magnetic order is undecided, since the lowest states are too close to rank with confidence. DFT often gives a metal weak moments that the real one lacks, so this one's may not be real."]}, "run_times": {"this_property": ["r²SCAN single point with band energies, 5 runs (20 atoms, 352 k-points, spin-polarised): from 1.7 min (bands at 144 k-points) to 5.1 min (bands at 320 k-points) on 16 vCPUs (Intel Xeon), summing to 15 min.", "BoltzTraP2, band interpolation and Boltzmann transport, 3 runs (20 atoms, 22 bands): from 6 s (65 irreducible k-points) to 6 s (352 irreducible k-points) on 4 vCPUs (AMD EPYC), summing to 18 s.", "Together these used 4.0 vCPU-hours."]}}